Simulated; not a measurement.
{"formula": "C24H16F4I2N2", "space_group": "P-1", "property": "band gap under pressure", "method": {"name": "r²SCAN+rVV10, from cells of slightly less and more volume with the shape and atoms relaxed, at 0 K", "program": "dft", "known_error": "In our tests of r²SCAN on nine mostly stiff crystals without moments, the gap's dE/d ln V was on average 1.0 eV from the measured one and its dE/dP 7 meV per GPa, though a soft crystal's error per GPa can be many times that."}, "notes": ["Its molecules, chains or layers are only weakly bound to one another, so the modulus, and any slope per GPa, is rough.", "The slopes leave out spin–orbit coupling, which can change them.", "The remaining notes are on the crystal's structure and ground state.", "In a crystal of molecules, the gap in r²SCAN+rVV10 was typically 35 to 45% narrower than by G₀W₀ in our tests."], "caution": "Some of these results are doubtful; see the notes after them.", "structure": {"cell": {"a": 7.11, "b": 8.639, "c": 10.248, "alpha": 64.93, "beta": 75.26, "gamma": 68.28}, "sites": [["C", "2i", 0.0052, 0.3498, 0.3847], ["C", "2i", 0.1134, 0.7654, 0.5474], ["C", "2i", 0.1414, 0.5294, 0.8253], ["C", "2i", 0.2539, 0.7607, 0.6238], ["C", "2i", 0.2654, 0.64, 0.7668], ["C", "2i", 0.3274, 0.0321, 0.0939], ["C", "2i", 0.3617, 0.0036, 0.6207], ["C", "2i", 0.3691, 0.8914, 0.0487], ["C", "2i", 0.3825, 0.882, 0.5581], ["C", "2i", 0.4327, 0.2634, 0.6273], ["C", "2i", 0.456, 0.1378, 0.0468], ["C", "2i", 0.4756, 0.1236, 0.5646], ["H", "2i", 0.0949, 0.8589, 0.4369], ["H", "2i", 0.1163, 0.3484, 0.4412], ["H", "2i", 0.1482, 0.4335, 0.9359], ["H", "2i", 0.2489, 0.0078, 0.7145], ["H", "2i", 0.325, 0.2404, 0.7253], ["H", "2i", 0.3662, 0.3972, 0.5496], ["H", "2i", 0.3708, 0.6312, 0.8313], ["H", "2i", 0.4305, 0.7324, 0.3464], ["N", "2i", 0.0094, 0.533, 0.7514], ["I", "2i", 0.1913, 0.7123, 0.1348], ["F", "2i", 0.1628, 0.0665, 0.1881], ["F", "2i", 0.4055, 0.2721, 0.0947]], "relaxed_in": "r²SCAN+rVV10", "starting_structure": "a measured one from the Crystallography Open Database"}, "values": {"gap_slope_with_pressure_meV_per_GPa": -44.1, "gap_slope_with_log_volume_eV": 0.52, "least_direct_gap_slope_with_log_volume_eV": 0.36, "hydrostatic_bulk_modulus_GPa": 11.8}, "ground_state": {"method": "r²SCAN+rVV10", "program": "dft", "energy_above_hull_meV_per_atom": 302, "band_gap_eV": 3.55, "band_gap_with_spin_orbit_eV": 3.51, "magnetic_order": "none"}, "notes_on_the_results": {"notes": ["With 2% less and more volume (steps of 0.02 in ln V), and the shape and atoms relaxed, the pressure changes by +0.26 and −0.21 GPa, which is a bulk modulus of 11.8 GPa. Each 1% of volume changes a by −0.05%, b by 0.32% and c by 0.58%, and the angles too.", "The r²SCAN+rVV10 gap changes by −10 meV when squeezed and by +11 meV when stretched, so dE/d ln V is 0.52 eV and dE/dP is −44.1 meV per GPa.", "The least direct gap changes by −7 meV when squeezed and by +8 meV when stretched, so its dE/d ln V is 0.36 eV and its dE/dP is −30.8 meV per GPa.", "A slope of under 1 eV in the volume is within the method's error, so even its sign is unsure.", "The remaining notes are on the crystal's structure and ground state.", "Its volume ends 6% smaller than in the measured structure from which it began. The calculation leaves out thermal and zero-point expansion."]}, "run_times": {"this_property": ["r²SCAN+rVV10 relaxation in a fixed cell, 11 runs (48 atoms, 80 k-points): from 25 s (1 step) to 2.3 min (9 steps) on 16 vCPUs, summing to 14 min.", "r²SCAN+rVV10 single point with band energies, 3 runs (48 atoms, 24 k-points, bands at 52 k-points): 22 to 25 s each on 16 vCPUs (Intel Xeon), summing to 72 s.", "Together these used 4.1 vCPU-hours."]}}